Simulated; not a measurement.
{"formula": "C12H16Cu2N8", "space_group": "Fdd2", "property": "orbital make-up of the electronic states", "method": {"name": "r²SCAN+rVV10, with Löwdin's projections of the states", "program": "our DFT code", "known_error": "In our tests on 61 crystals, our DFT code and VASP agreed within 0.05 eV on a centre and 1 point on a share nine times in ten, but another choice of orbitals often changes a share by 10 to 60% of itself, and typically moves a centre by 0.1 eV, or by 0.3 for an early metal's d and 0.7 for a metal's p."}, "notes": ["Our DFT code projects the states on free atoms' orbitals, made orthogonal by Löwdin's method, and our own script averages over energy, so counts and shares are approximate.", "A shell's centre is the mean energy of the middle 80% of its filled states, over all its element's atoms, and its marks are the means around their 10% and 90% points. Its count includes its share of the bonds, so a formally empty shell has one too.", "Energies are from the valence-band top, and states are counted down to −12 eV. A shell may have gaps between its marks, so its centre is a mean and needn't be a level. Weight in a distant band can pull a mark far out, and the centre too.", "The shares of the highest filled and the lowest empty state are means over any states that are degenerate with them. Those within 0.3 eV can differ, since a flatter band nearby can outweigh that state.", "The rest of the states lies in shells that aren't named, such as most elements' outer s, or in no orbital, as between the atoms. Most metals' empty p shells aren't projected on, so their neighbours' counts and shares take in part of that weight.", "The remaining notes are on the crystal's structure and ground state.", "The gap in r²SCAN+rVV10 is typically 20 to 30% too narrow, by our tests."], "caution": "Some of these results are doubtful; see the notes after them.", "values": {"filled_shells": {"Cu 3d": {"electrons_per_atom": 9.6, "centre_eV": -0.91, "lower_mark_eV": -3.7, "upper_mark_eV": -0.2}, "C 2p": {"electrons_per_atom": 2.7, "centre_eV": -5.78, "lower_mark_eV": -9.5, "upper_mark_eV": -3.2}, "N 2p": {"electrons_per_atom": 3.2, "centre_eV": -5.29, "lower_mark_eV": -8.9, "upper_mark_eV": -2.6}, "H 1s": {"electrons_per_atom": 0.7, "centre_eV": -6.45, "lower_mark_eV": -10.4, "upper_mark_eV": -3.6}}, "shares_within_0.3_eV_of_the_valence_band_top_percent": {"Cu 3d": 74, "N 2p": 12, "C 2p": 5, "the rest": 9}, "shares_within_0.3_eV_of_the_conduction_band_bottom_percent": {"N 2p": 46, "C 2p": 42, "H 1s": 3, "Cu 3d": 1, "the rest": 7}, "shares_of_the_highest_filled_state_percent": {"Cu 3d": 71, "N 2p": 13, "C 2p": 5, "the rest": 11}, "shares_of_the_lowest_empty_state_percent": {"N 2p": 45, "C 2p": 43, "H 1s": 3, "Cu 3d": 2, "the rest": 8}}, "structure": {"cell": {"a": 15.59, "b": 24.764, "c": 7.588}, "sites": [["Cu", "16b", 0.0838, 0.1706, 0.012], ["C", "16b", 0.0033, 0.2553, 0.7886], ["C", "16b", 0.0149, 0.4233, 0.8045], ["C", "16b", 0.0391, 0.4814, 0.7633], ["C", "16b", 0.0626, 0.3915, 0.3266], ["C", "16b", 0.0905, 0.3858, 0.7791], ["C", "16b", 0.107, 0.2938, 0.9155], ["N", "16b", 0.0008, 0.3053, 0.7281], ["N", "16b", 0.0008, 0.3691, 0.375], ["N", "16b", 0.0678, 0.2462, 0.9036], ["N", "16b", 0.0676, 0.3296, 0.8112], ["H", "16b", 0.0075, 0.0795, 0.441], ["H", "16b", 0.0376, 0.0894, 0.218], ["H", "16b", 0.0416, 0.2756, 0.2498], ["H", "16b", 0.0707, 0.4833, 0.6345], ["H", "16b", 0.086, 0.4955, 0.8603], ["H", "16b", 0.0879, 0.0541, 0.7455], ["H", "16b", 0.1146, 0.389, 0.6444], ["H", "16b", 0.1076, 0.145, 0.6213]], "relaxed_in": "r²SCAN+rVV10", "starting_structure": "a measured one from the Crystallography Open Database"}, "ground_state": {"method": "r²SCAN+rVV10", "program": "our DFT code", "energy_above_hull_meV_per_atom": 201, "magnetic_order": "none"}, "notes_on_the_results": {"notes": ["What a shell has below the lowest energy that is counted, as in the 2s bands of N, O and F, is left out, so its count can be short. That limit may run through a band here, so the marks and centres of H 1s may depend on it.", "The remaining notes are on the crystal's structure and ground state.", "Its volume ends 6% smaller than in the measured structure from which it began."]}, "run_times": {"this_property": ["Our DFT code, r²SCAN+rVV10 single point with density of states (76 atoms, 4×4×4 k-mesh, 9×9×9 k-mesh for the density of states): 6.8 min on 16 vCPUs (AMD EPYC)."]}}